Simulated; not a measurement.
{"formula": "CdSO4", "space_group": "Cmcm", "property": "dielectric response", "method": {"name": "r²SCAN perturbation theory, at 0 K", "program": "dft", "known_error": "In our tests against measurements, in r²SCAN, electronic permittivities of main-group and closed-shell compounds were typically 4% too high (65 crystals), and static ones under 20 were 4% off (85, mostly measured at room temperature)."}, "notes": ["The indices and the reflectance, at normal incidence, hold well below the gap and above the vibrations, and the polarisability is by Clausius and Mossotti's relation. A single permittivity is a mean over directions, and the single index and the reflectance follow from the mean electronic permittivity. The principal indices are listed lowest first, and the birefringence is their spread.", "Tensors have x along a and y in the plane of a and b, and a Born tensor is that of the atom at its site's listed position, with a row for each direction of the field. An element's sites are numbered in the structure's order.", "The listed frequencies are harmonic, at Γ and transverse, with each degenerate set given once. Stability away from Γ wasn't calculated.", "The remaining notes are on the crystal's structure and ground state.", "The gap in r²SCAN is typically 20 to 30% too narrow, by our tests."], "values": {"static_permittivity": 9.83, "electronic_permittivity": 2.8, "ionic_permittivity": 7.03, "refractive_index": 1.67, "principal_refractive_indices": [1.669, 1.669, 1.68], "birefringence": 0.011, "reflectance_below_the_gap": 0.063, "electronic_polarisability_Å3_per_formula_unit": 7.06, "static_permittivity_tensor": [[17.0, 0, 0], [0, 6.0, 0], [0, 0, 6.46]], "electronic_permittivity_tensor": [[2.82, 0, 0], [0, 2.79, 0], [0, 0, 2.79]], "born_charges_e": [{"site": "Cd", "mean": 2.56, "tensor": [[2.51, 0, 0], [0, 2.56, -0.28], [0, 0.33, 2.61]]}, {"site": "S", "mean": 3.81, "tensor": [[4.26, 0, 0], [0, 3.73, 0], [0, 0, 3.43]]}, {"site": "O1", "mean": -1.49, "tensor": [[-0.96, 0, 0], [0, -1.76, -0.78], [0, -0.71, -1.73]]}, {"site": "O2", "mean": -1.7, "tensor": [[-2.43, -0.87, 0], [-0.88, -1.39, 0], [0, 0, -1.29]]}], "infrared_active_frequencies_cm-1": [42, 88, 136, 168, 170, 208, 282, 443, 582, 585, 648, 980, 1001, 1108, 1171], "permittivity_that_each_adds": [3.23, 0.31, 0.5, 0.45, 1.19, 0.37, 0.22, 0.02, 0.03, 0.04, 0.07, 0.04, 0.27, 0.15, 0.12], "other_optical_frequencies_cm-1": [54, 120, 121, 152, 171, 187, 219, 298, 428, 472, 478, 582, 587, 666, 979, 985, 1097, 1232], "highest_polar_longitudinal_frequency_cm-1": 1248}, "structure": {"cell": {"a": 5.346, "b": 8.223, "c": 7.178}, "sites": [["Cd", "4a", 0, 0, 0], ["S", "4c", 0, 0.36, 0.25], ["O", "8f", 0, 0.2644, 0.0783], ["O", "8g", 0.2274, 0.4673, 0.25]], "relaxed_in": "r²SCAN", "starting_structure": "a calculated one from the Materials Project"}, "ground_state": {"method": "r²SCAN", "program": "dft", "energy_above_hull_meV_per_atom": 0, "magnetic_order": "none"}, "notes_on_the_results": {"notes": ["Of the 7.03 that the ions add to the mean permittivity, 3.23 comes from the vibration at 42 cm⁻¹ (kinetic energy 84% O and 12% Cd) and 1.19 from that at 170 cm⁻¹ (60% O and 33% Cd). The polar vibrations' mean frequency, weighted by what each adds and taken over inverse squares, is 60 cm⁻¹.", "The lowest optical vibration's kinetic energy is 84% O and 12% Cd, and the highest one's 56% O and 44% S.", "The structure's symmetry forbids piezoelectricity."]}, "run_times": {"this_property": ["r²SCAN DFPT Γ-point phonons, permittivity and Born charges with their ground state (12 atoms, 60 k-points, further k-points of its own for the field's response): 54 s on 4 vCPUs (Intel Xeon 6975P-C)."]}}